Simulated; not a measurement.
{"formula": "LaAgOSe", "space_group": "P4/nmm", "property": "electric field gradients and quadrupole couplings", "method": {"name": "r²SCAN", "program": "dft", "known_error": "In our tests on 74 crystals, 83 quadrupole couplings of various elements lay typically 10% from the measured ones, and within 25% four times in five, though small ones can be far off."}, "notes": ["The gradients are for atoms at rest. Vzz is the tensor's principal value of largest size. A coupling is the size of eQVzz/h, for the isotope's tabulated quadrupole moment Q (Stone, IAEA, INDC(NDS)-0833, 2021).", "The remaining notes are on the crystal's structure and ground state.", "r²SCAN puts Cu's and Ag's filled d levels too high, so such a compound's gap is typically 0.6 to 1.1 eV too narrow, and can close."], "structure": {"origin_choice": 2, "cell": {"a": 4.129, "c": 9.42}, "sites": [["Ag", "2a", 0.75, 0.25, 0], ["La", "2c", 0.25, 0.25, 0.3718], ["O", "2b", 0.75, 0.25, 0.5], ["Se", "2c", 0.25, 0.25, 0.8036]], "relaxed_in": "r²SCAN", "starting_structure": "a calculated one from the Open Quantum Materials Database"}, "values": {"sites": {"Ag": {"Vzz_1e21_V_per_m2": -1.75, "asymmetry": 0.0}, "La": {"Vzz_1e21_V_per_m2": 10.8, "asymmetry": 0.0, "Vzz_axis": "along c", "isotope": "139La", "quadrupole_coupling_size_MHz": 53.7, "highest_NQR_line_MHz": 11.5}, "O": {"Vzz_1e21_V_per_m2": 0.32, "asymmetry": 0.0, "isotope": "17O", "quadrupole_coupling_size_MHz": 0.196, "highest_NQR_line_MHz": 0.059}, "Se": {"Vzz_1e21_V_per_m2": 9.08, "asymmetry": 0.0}}}, "ground_state": {"method": "r²SCAN", "program": "dft", "energy_above_hull_meV_per_atom": 0, "magnetic_order": "none"}, "notes_on_the_results": {"notes": ["The remaining notes are on the crystal's structure and ground state.", "The crystal's relaxation began in space group Pcca with 16 atoms in the primitive cell, and ended within 0.03 Å of the higher symmetry of space group P4/nmm."]}, "run_times": {"this_property": ["r²SCAN single point with electric field gradients (8 atoms, 256 k-points): 10 s on 4 vCPUs (AMD EPYC)."]}}